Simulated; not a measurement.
{"formula": "Ag2GaAlS4", "space_group": "I-4", "property": "Seebeck coefficient against doping and temperature", "of": {"carriers": "electrons"}, "method": {"name": "Boltzmann equation at a constant relaxation time, on r²SCAN's bands with spin–orbit coupling", "program": "The DFT code and BoltzTraP2 26.3.1"}, "notes": ["BoltzTraP2 interpolated the bands from 173 k-points that symmetry leaves distinct, and misses further points near the edges by about 1 meV.", "Each mass is that of one parabolic band with as many electrons and the same conductivity or Seebeck coefficient.", "The values without an axis are for grains of all orientations side by side.", "While one sign of carrier conducts, the coefficient depends on how the relaxation time changes with energy, and not on its length. The second set of values has scattering in proportion to the density of states, which in doped crystals missed measurements by more, nearly always falling short, and sometimes had the wrong sign.", "The highest power factor is sought among the dopings of 10¹⁷ to 10²¹ per cm³ that give the coefficient the carriers' own sign, and leave the Fermi level within 0.5 eV of the gap.", "Doping only moves the Fermi level in the static crystal's bands, which is crude at 10²¹ per cm³. Phonon drag and polarons are left out, and whether the crystal can be so doped or so heated isn't calculated.", "The remaining notes are on the crystal's structure and ground state.", "r²SCAN puts Cu's and Ag's filled d levels too high, so such a compound's gap is typically 0.6 to 1.1 eV too narrow, and can close."], "caution": "Some of these results are doubtful; see the notes after them.", "values": {"net_doping_per_cm3": [1e+18, 1e+19, 1e+20, 1e+21], "seebeck_coefficient_microvolt_per_K": {"300 K": [-300, -126, -34, null], "600 K": [-391, -202, -66, null], "900 K": [-446, -253, -97, null]}, "seebeck_coefficient_with_scattering_by_density_of_states_microvolt_per_K": {"300 K": [-250, -88, -14, null], "600 K": [-337, -153, -30, null], "900 K": [-389, -198, -49, null]}, "seebeck_coefficient_by_axis_microvolt_per_K": {"a": {"300 K": [-300, -126, -34, null], "600 K": [-391, -202, -67, null], "900 K": [-446, -254, -97, null]}, "c": {"300 K": [-300, -125, -33, null], "600 K": [-390, -202, -66, null], "900 K": [-446, -253, -96, null]}}, "conductivity_over_relaxation_time_1e18_per_ohm_m_s": {"300 K": [0.12, 1.2, 9.7, null], "600 K": [0.12, 1.1, 9.5, null], "900 K": [0.11, 1.1, 9.2, null]}, "conductivity_over_relaxation_time_by_axis_1e18_per_ohm_m_s": {"a": {"300 K": [0.12, 1.2, 9.6, null], "600 K": [0.11, 1.1, 9.4, null], "900 K": [0.11, 1.1, 9.1, null]}, "c": {"300 K": [0.13, 1.2, 9.8, null], "600 K": [0.12, 1.2, 9.6, null], "900 K": [0.11, 1.1, 9.3, null]}}, "fermi_level_above_the_conduction_band_bottom_eV": {"300 K": [-0.02, 0.07, 0.31, null], "600 K": [-0.1, 0.03, 0.3, null], "900 K": [-0.21, -0.02, 0.28, null]}, "conductivity_mass_in_electron_masses": {"300 K": [0.23, 0.24, 0.29, null], "600 K": [0.24, 0.25, 0.3, null], "900 K": [0.26, 0.26, 0.31, null]}, "seebeck_mass_in_electron_masses": {"300 K": [0.22, 0.22, 0.24, null], "600 K": [0.22, 0.23, 0.24, null], "900 K": [0.23, 0.23, 0.25, null]}, "highest_power_factor_over_relaxation_time_1e10_W_per_m_K2_s": {"300 K": 1.9, "600 K": 5.1, "900 K": 9.1}, "doping_at_that_power_factor_per_cm3": {"300 K": 9e+18, "600 K": 3e+19, "900 K": 5e+19}, "seebeck_coefficient_at_that_power_factor_microvolt_per_K": {"300 K": -131, "600 K": -135, "900 K": -138}, "gap_of_these_bands_eV": 2.03}, "structure": {"cell": {"a": 5.745, "c": 10.36}, "sites": [["Ag", "2a", 0, 0, 0], ["Ag", "2c", 0, 0.5, 0.25], ["Ga", "2b", 0, 0, 0.5], ["Al", "2d", 0, 0.5, 0.75], ["S", "8g", 0.2078, 0.2514, 0.6262]], "relaxed_in": "r²SCAN", "starting_structure": "a calculated one from the Open Quantum Materials Database"}, "ground_state": {"method": "r²SCAN", "program": "dft", "energy_above_hull_meV_per_atom": 1, "magnetic_order": "none"}, "notes_on_the_results": {"notes": ["The bands have a gap of 2.03 eV, against a gap of 2.04 eV without spin–orbit coupling.", "Within 0.3 eV of their bottom, the conduction bands have minima at Γ (one valley).", "A null Seebeck coefficient at one doping is where the Fermi level would lie over 0.5 eV beyond the gap, which wasn't calculated."], "on_the_method": {"known_error": "In our only tests with gaps over 1 eV in r²SCAN, on three oxides and TiCoSb, whose gaps reach 2.2 eV, it fell short of all 14 measured coefficients, typically by a third."}}, "run_times": {"this_property": ["r²SCAN+SOC single point with band energies, 3 runs (8 atoms, 4×4×4 k-mesh): from 14 s (bands at 39 k-points) to 24 s (bands at 119 k-points) on 16 vCPUs (AMD EPYC), summing to 52 s.", "BoltzTraP2, band interpolation and Boltzmann transport (8 atoms, 14 bands, 173 irreducible k-points): 5 s on 4 vCPUs (AMD EPYC).", "BoltzTraP2, band interpolation and search for valleys (8 atoms, 14 bands, 173 irreducible k-points): 3 s on 4 vCPUs (AMD EPYC).", "Together these used 14 vCPU-minutes."]}}